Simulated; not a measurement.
{"formula": "CuCo2(AsO4)2", "space_group": "P-1", "property": "band gap and magnetic moments under pressure", "method": {"name": "r²SCAN+U (U = 2.3 eV on Co), from cells of slightly less and more volume with the shape and atoms relaxed, at 0 K", "program": "dft", "known_error": "In our tests of r²SCAN on nine mostly stiff crystals without moments, the gap's dE/d ln V was on average 1.0 eV from the measured one and its dE/dP 7 meV per GPa, though a soft crystal's error per GPa can be many times that, and those tests say nothing of a magnet's slopes."}, "notes": ["The remaining notes are on the crystal's structure and ground state.", "r²SCAN+U can choose the wrong magnetic order, or give one to a crystal that really has none."], "caution": "Some of these results are doubtful; see the notes after them.", "structure": {"cell": {"a": 5.038, "b": 5.325, "c": 6.673, "alpha": 70.48, "beta": 86.47, "gamma": 68.42}, "sites": [["Cu", "1a", 0, 0, 0], ["Co", "2i", 0.2774, 0.2358, 0.3226], ["As", "2i", 0.3655, 0.3575, 0.7837], ["O", "2i", 0.1402, 0.6907, 0.6595], ["O", "2i", 0.2336, 0.2054, 0.0147], ["O", "2i", 0.3108, 0.6323, 0.1629], ["O", "2i", 0.405, 0.1521, 0.6281]], "relaxed_in": "r²SCAN+U (U = 2.3 eV on Co)", "starting_structure": "a calculated one from the Open Quantum Materials Database"}, "values": {"gap_slope_with_pressure_meV_per_GPa": 8.8, "gap_slope_with_log_volume_eV": -0.62, "least_direct_gap_slope_with_log_volume_eV": -0.69, "log_moment_slope_with_log_volume": 0.05, "hydrostatic_bulk_modulus_GPa": 70.4}, "ground_state": {"method": "r²SCAN+U", "program": "dft", "energy_above_hull_meV_per_atom": 0, "band_gap_eV": 1.46, "magnetic_order": "antiferromagnetic"}, "notes_on_the_results": {"notes": ["With 2% less and more volume (steps of 0.02 in ln V), and the shape and atoms relaxed, in the same magnetic order, the pressure changes by +1.40 and −1.42 GPa, which is a bulk modulus of 70.4 GPa. Each 1% of volume changes a by 0.18%, b by 0.38% and c by 0.32%, and the angles too.", "The r²SCAN+U gap changes by +14 meV when squeezed and by −11 meV when stretched, so dE/d ln V is −0.62 eV and dE/dP is 8.8 meV per GPa.", "The least direct gap changes by +15 meV when squeezed and by −13 meV when stretched, so its dE/d ln V is −0.69 eV and its dE/dP is 9.7 meV per GPa.", "The integral of the spin density's size, which is 0.52 μB per atom, changes by −0.11% when squeezed and by +0.11% when stretched, so d ln m/d ln V is 0.05.", "A slope of under 1 eV in the volume is within the method's error, so even its sign is unsure.", "The remaining notes are on the crystal's structure and ground state.", "The crystal has moments on Cu, which has no U, and in our tests on such compounds the gap in r²SCAN+U was typically a third of HSE06's."]}, "run_times": {"this_property": ["r²SCAN+U relaxation in a fixed cell, 11 runs (26 atoms, 160 k-points, spin-polarised): from 55 s (1 step) to 2.2 min (5 steps) on 16 vCPUs (AMD EPYC), summing to 19 min.", "r²SCAN+U single point with band energies, 3 runs (26 atoms, 160 k-points, spin-polarised): from 42 s to 60 s (both of those: bands at 57 k-points) on 16 vCPUs (AMD EPYC), summing to 2.6 min.", "Together these used 5.7 vCPU-hours."]}}